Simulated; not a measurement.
{"material": "Pm-3m AuZn(110) on Pm-3m TbZn(110)", "family": "joints between two conductors", "design": {"substrate": "TbZn", "film": "AuZn", "fit": 1}, "method": "One abrupt interface between two stoichiometric slabs in vacuum, at 0 K, with the film strained to the substrate. Indices are on the axes of each space group's standard setting. Each crystal was relaxed beforehand in r²SCAN+rVV10 in VASP. The learned potential PET-MAD ranked its faces and endings, and with D3 chose the arrangement, and but for magnetic metals and some other magnets set the film's thinning and inner displacements and each slab's far face, which DFT holds as they are. r²SCAN+rVV10 in our DFT code (PAW, 480 eV, dipole correction) relaxed up to 6 Å on each side of the interface, and the same atoms of each slab alone, for up to three pairs of endings. The values are those of the pair with the highest work of separation less the cost of its two cuts, which is the potential's less what the bare slabs gain in DFT.", "check_against_measurements": {"summary": "The works were compared with published values for 30 pairs. The 6 pairs of solid elements, whose values rest on estimated surface energies, were 0.27 J/m² off (root mean square), but the 24 of a metal on a carbide, nitride or boride, mostly measured as liquid drops and then raised by 28% (the median by which the solid metals' calculated surface energies exceed their liquids' measured surface tensions), were 1.3 J/m² too high on average, and their differences hardly beat predicting none (1.15 against 1.26 J/m²). The work functions of 41 faces, nearly all of elements, were 0.31 eV off, and 0.11 eV too low on average. Works between other compounds, and the distance, are unchecked. About a fifth of the library was added after this comparison: most of its magnets, ordered alloys and semimetals, every crystal of over 24 atoms, and those with Pr, Nd or a noble gas.", "properties": {"work of separation": {"bar": "missed, with an error in a change of 1.18 J/m², against a bar of 0.45 and 1.44 for predicting no change", "least_change_taken_as_resolved": "1.45 J/m²"}, "contact potential": {"bar": "missed, with an error in a change of 0.41 eV, against a bar of 0.30 and 0.82 for predicting no change", "least_change_taken_as_resolved": "0.45 eV"}}}, "warnings": ["The 4f electrons of Tb are held in the core, as for a trivalent atom, by pslibrary's PAW files with an added f projector that was set by agreement with VASP.", "Nothing tests how far the two crystals would react in time, or whether this interface could be grown. Other faces, endings or oxygen contents can give very different values."], "caution": "Some of these results are doubtful; see the notes after them.", "substrate": {"formula": "TbZn", "space_group": "Pm-3m", "lattice_lengths_A": [3.546, 3.546, 3.546], "face": "(110)", "cells_in_the_ending": 1, "outer_planes_before_relaxing": "TbZn, TbZn at 2.5 Å", "on_the_relaxed_bare_face": "each element's outermost atom lies at a depth of 0.0 Å for Tb and 0.1 Å for Zn", "bare_work_function_eV": 3.66}, "film": {"formula": "AuZn", "space_group": "Pm-3m", "lattice_lengths_A": [3.14, 3.14, 3.14], "face": "(110)", "cells_in_the_ending": 1, "outer_planes_before_relaxing": "AuZn, AuZn at 2.2 Å", "on_the_relaxed_bare_face": "each element's outermost atom lies at a depth of 0.0 Å for Zn and 0.1 Å for Au", "note": "The lattice lengths are the unstrained crystal's, and the bare levels the strained film's.", "bare_work_function_eV": 4.95}, "fit": "4 cells of AuZn(110) on 3 of TbZn(110), with [001] along [1-11], in 53.4 Å² and 78 atoms; the film is strained by −2.2% and −2.2% in the plane and +2.6% along its normal", "values": {"work_of_separation_J_per_m2": 2.54, "shortest_distance_across_A": 2.56, "contact_potential_eV": 1.29}, "standard_errors": {}, "definitions": {"work_of_separation_J_per_m2": "The energy to part the interface into two relaxed slabs, with the film still strained.", "shortest_distance_across_A": "The shortest distance between an atom of the substrate and one of the film.", "contact_potential_eV": "The film's work function less the substrate's, on the bare faces that join."}, "search": ["the learned potential PET-MAD, with D3's dispersion, relaxed 32 placings, and has a work of separation of 2.54 J/m² for this one", "TbZn ends, before relaxing and in one cell of its face, in TbZn, TbZn at 2.5 Å", "AuZn ends, before relaxing and in one cell of its face, in AuZn, AuZn at 2.2 Å", "the potential has no spin, and was given Y in place of Tb"], "other_endings": [], "bonding": "shortest distance across 2.56 Å (Au–Zn, the film's atom first); contacts within 1.17 times their covalent radii and 0.7 Å of both atoms' shortest: Au–Zn 5.6 per nm² at 2.56–2.72 Å, Zn–Zn 3.7 per nm² at 2.65–2.71 Å, Au–Tb 9.4 per nm² at 2.86–3.21 Å, Zn–Tb 9.4 per nm² at 2.91–3.38 Å", "structure": {"cell_A": [[3.546, 5.015, 0.0], [-7.092, 5.015, 0.0], [0.0, 0.0, 38.4]], "symbols": "Tb Zn Tb Zn Tb Zn Tb Zn Tb Zn Tb Zn Tb Zn Tb Zn Tb Zn Tb Zn Tb Zn Tb Zn Tb Zn Tb Zn Tb Zn Au Zn Au Zn Au Zn Au Zn Au Zn Au Zn Au Zn Au Zn Au Zn Au Zn Au Zn Au Zn Au Zn Au Zn Au Zn Au Zn Au Zn Au Zn Au Zn Au Zn Au Zn Au Zn Au Zn Au Zn", "substrate_atoms": 30, "positions_from_the_learned_potential_A": [[-3.55, 5.01, 7.16], [-1.78, 7.52, 7.22], [-3.54, 7.52, 9.67], [-1.77, 5.01, 9.61], [-3.55, 5.02, 12.16], [-1.77, 7.52, 12.16], [-3.54, 7.51, 14.66], [-1.78, 5.03, 14.75], [-3.53, 5.18, 17.36], [-1.64, 7.59, 17.03], [-3.55, 10.02, 7.16], [-5.32, 7.52, 7.22], [0.0, 2.5, 9.67], [-5.32, 5.01, 9.61], [0.0, 0.0, 12.16], [-5.32, 7.52, 12.16], [-0.01, 2.48, 14.54], [-5.33, 5.02, 14.87], [-3.68, 9.76, 17.35], [1.41, 2.38, 16.95], [-0.0, 5.01, 7.16], [-1.78, 2.5, 7.22], [0.0, 7.52, 9.67], [1.78, 5.01, 9.61], [0.0, 5.02, 12.16], [-1.77, 2.51, 12.16], [-3.53, 2.56, 14.62], [1.78, 5.01, 14.73], [-0.01, 5.03, 17.17], [-1.56, 2.42, 16.93], [-1.18, 1.15, 31.13], [-2.07, 3.66, 31.24], [-2.96, 2.41, 28.85], [-0.3, 2.41, 28.88], [-1.18, 1.15, 26.6], [-2.07, 3.66, 26.6], [-2.93, 2.35, 24.31], [-0.25, 2.45, 24.32], [-1.16, 1.18, 22.13], [-2.23, 3.6, 22.01], [-3.17, 2.55, 18.96], [-0.4, 2.43, 19.4], [-4.73, 3.66, 31.13], [-5.62, 6.17, 31.24], [-6.5, 4.91, 28.85], [-3.84, 4.92, 28.88], [-4.73, 3.66, 26.6], [-5.62, 6.17, 26.6], [-6.55, 4.94, 24.32], [-3.85, 4.88, 24.37], [-4.91, 3.65, 22.23], [-5.53, 6.33, 22.16], [-6.49, 5.05, 20.07], [-3.93, 4.93, 20.21], [0.59, 3.66, 31.13], [-0.3, 6.17, 31.24], [-1.18, 4.91, 28.85], [1.48, 4.92, 28.88], [0.59, 3.66, 26.6], [-0.3, 6.17, 26.6], [-1.18, 4.91, 24.3], [1.44, 4.85, 24.26], [0.39, 3.68, 21.84], [-0.22, 6.31, 21.77], [-1.37, 4.92, 19.75], [1.45, 5.11, 19.83], [-2.96, 6.16, 31.13], [-3.84, 8.67, 31.24], [-4.73, 7.42, 28.85], [-2.07, 7.42, 28.88], [-2.96, 6.17, 26.6], [-3.84, 8.68, 26.6], [-4.68, 7.42, 24.4], [-2.04, 7.42, 24.44], [-2.84, 6.2, 22.2], [-4.06, 8.58, 21.97], [-4.77, 7.49, 19.33], [-2.17, 7.51, 19.67]], "relaxed_positions_A": [[-3.55, 5.01, 7.16], [-1.78, 7.52, 7.22], [-3.54, 7.52, 9.67], [-1.77, 5.01, 9.61], [-3.55, 5.02, 12.16], [-1.77, 7.52, 12.16], [-3.53, 7.51, 14.65], [-1.74, 5.0, 14.72], [-3.51, 5.16, 17.31], [-1.61, 7.58, 17.02], [-3.55, 10.02, 7.16], [-5.32, 7.52, 7.22], [0.0, 2.5, 9.67], [-5.32, 5.01, 9.61], [0.0, 0.0, 12.16], [-5.32, 7.52, 12.16], [0.02, 2.48, 14.53], [-5.34, 5.02, 14.87], [-3.66, 9.77, 17.32], [1.45, 2.36, 16.96], [-0.0, 5.01, 7.16], [-1.78, 2.5, 7.22], [0.0, 7.52, 9.67], [1.78, 5.01, 9.61], [0.0, 5.02, 12.16], [-1.77, 2.51, 12.16], [-3.52, 2.54, 14.6], [1.77, 5.04, 14.73], [-0.01, 4.97, 17.16], [-1.59, 2.39, 16.89], [-1.18, 1.17, 31.18], [-2.06, 3.68, 31.29], [-2.95, 2.43, 28.89], [-0.29, 2.43, 28.93], [-1.18, 1.17, 26.65], [-2.06, 3.68, 26.65], [-2.92, 2.36, 24.38], [-0.24, 2.47, 24.32], [-1.17, 1.2, 22.11], [-2.23, 3.63, 22.06], [-3.2, 2.52, 18.91], [-0.45, 2.43, 19.34], [-4.72, 3.67, 31.18], [-5.61, 6.18, 31.29], [-6.5, 4.93, 28.89], [-3.84, 4.93, 28.93], [-4.72, 3.68, 26.65], [-5.61, 6.19, 26.65], [-6.56, 4.95, 24.35], [-3.83, 4.9, 24.38], [-4.91, 3.69, 22.24], [-5.54, 6.36, 22.18], [-6.49, 5.06, 20.07], [-3.94, 4.92, 20.18], [0.6, 3.67, 31.18], [-0.29, 6.18, 31.29], [-1.18, 4.93, 28.89], [1.48, 4.93, 28.93], [0.6, 3.68, 26.65], [-0.29, 6.19, 26.65], [-1.17, 4.92, 24.33], [1.44, 4.86, 24.26], [0.38, 3.72, 21.8], [-0.2, 6.41, 21.59], [-1.4, 4.9, 19.71], [1.47, 5.1, 19.79], [-2.95, 6.18, 31.18], [-3.84, 8.69, 31.29], [-4.72, 7.44, 28.89], [-2.06, 7.44, 28.93], [-2.95, 6.19, 26.65], [-3.84, 8.69, 26.65], [-4.67, 7.43, 24.44], [-2.02, 7.43, 24.46], [-2.8, 6.23, 22.16], [-4.07, 8.6, 21.97], [-4.84, 7.49, 19.39], [-2.23, 7.49, 19.6]], "largest_force_eV_per_A": 0.02}, "notes_on_the_results": {"known_limit": "Where our DFT code holds a lanthanide's 4f shell in the core, it uses pslibrary's PAW files with an added f projector. That projector was set by agreement with VASP, so a repeat in VASP isn't wholly independent. "}, "run_times": ["structure search with the learned potential PET-MAD and D3 (78 atoms): 135 s on 16 vCPUs (AMD EPYC).", "r²SCAN+rVV10 relaxation of a slab in our DFT code, 3 runs (30 to 78 atoms): 46 to 162 s each on 16 vCPUs (AMD EPYC, Intel Xeon).", "r²SCAN+rVV10 single point of a slab in our DFT code, 3 runs (30 to 78 atoms): 23 to 140 s each on 16 vCPUs (AMD EPYC)."]}